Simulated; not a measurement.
{"material": "amorphous AlHoO₃ on monolayer MoSe₂", "family": "amorphous insulators on monolayer channels", "design": {"channel": "MoSe2", "host": "Al", "guest": "Ho", "share": 0.5, "nitrogen": 0}, "what": "one periodic stack of amorphous AlHoO₃ and monolayer MoSe₂, with two interfaces", "formula": "Al26Ho26Mo12H8O82Se24", "method": "A stack is periodic, with one perfect trigonal prismatic sheet of 12 formula units between the two faces of a film of the insulator. The film was melted and quenched alone by the learned potential PET-MAD, with every mass set to 25 u, and four hydrogens on each face, which extra anions balance (two H₂O in an oxide). Restraints kept it within 21 Å, the anions apart, and each hydrogen on an anion near its face. That potential, with D3's dispersion, laid the sheet on the film and set the stack's height. Then r²SCAN+rVV10 relaxed its atoms for up to about eight steps at Γ, and r²SCAN at one other k-point lined up the sheet and the film's middle by the potentials at their atoms. The insulator's edges are medians over 6 cells of the glass alone, which PET-MAD quenched and r²SCAN relaxed. They are from PBE0 with 1/ε∞ of exact exchange, in one snapshot of PET-MAD's zero-point and 300 K vibrations. The sheet is cut from the 2H crystal, as r²SCAN+rVV10 relaxes that. Its edges are the free sheet's in HSE06, each moved as spin–orbit coupling moves r²SCAN's. The code is our DFT code, but for the crystal, the spin–orbit shifts and the glass's ε∞, which are VASP's.", "check_against_measurements": {"summary": "This method failed its check, against 20 barriers for holes by photoemission on MoS₂ and WS₂ of one or more layers. A change of insulator was 1.31 eV off (root mean square), where 0.5 was allowed and predicting no change gives 1.28. The values were 1.0 eV off, and the worst, one each of TiO₂ and ZnO, 2.5 eV. Three changes of channel on silica were 0.95 eV off, against 0.57. Six conduction edges by internal photoemission were from 0.4 eV too low to 1.4 eV too high. These figures are from before hydrogen was tethered to the anions in the melt. The channel's gap, which the barrier for electrons subtracts, is unchecked, as are the density, the permittivity and the bonds.", "properties": {}}, "known_limit": "Where our DFT code holds a lanthanide's 4f shell in the core, it uses pslibrary's PAW files with an added f projector. That projector was set by agreement with VASP, so a repeat in VASP isn't wholly independent.", "caveats": ["The barriers rest on the dipoles of the film's faces, which the potential and the assumed amount of hydrogen set, and the standard errors leave that out. The potential feels no long-range field, and nothing keeps a film unpolarised. So a stack's barriers are for the film's middle, between faces whose own can differ by 2 eV. An insulator that is grown on a sheet may meet it quite differently, and its screening of the sheet's gap isn't included.", "A stack has a gap if r²SCAN gives it over 0.3 eV at its one k-point. The others are averaged in, and the mean is unsound if they are the majority.", "The learned potential treated Ho as Y. DFT has Ho with its 4f shell in the core, so the edges leave out any 4f levels.", "By our own rule, a cell is partly crystallised if its cations' strongest Bragg peak is over half a perfect crystal's. Glassy ones have 0.15 to 0.4 of it, and some lie between.", "The hybrid's gaps of these glasses can miss those of real films by about 2 eV either way. Silica's is 9.9 eV against a measured 8.9 (Afanas'ev and Stesmans, 2000).", "The quick quench leaves defects in some films, such as molecules of water, or silicon with under four anions."], "this_stack": {"electron_barrier_ev": 2.208, "hole_barrier_ev": 2.364, "r2scan_gap_at_one_k_point_ev": 1.98}, "mean_of_all_stacks": {"electron_barrier_ev": 2.494, "hole_barrier_ev": 2.077, "percent_with_a_gap": 100.0}, "partly_crystallised": false, "strongest_bragg_peak_of_the_cations": 0.193, "closest_pair_across_without_hydrogen": {"atoms": "Se–O", "angstrom": 2.91}, "hydrogens_on_no_anion": 0, "oxygens_with_two_or_more_hydrogens": 0, "quench_ps": 13.8, "structure_from_learned_potential": {"lattice_angstrom": [[11.46, 0.0, 0.0], [-5.73, 9.924, 0.0], [0.0, 0.0, 24.892]], "sites_fractional": [["Mo", 0.1825, 0.6599, 0.0606], ["Se", 0.8516, 0.3293, 0.9907], ["Se", 0.8486, 0.3236, 0.1229], ["Mo", 0.3492, 0.9924, 0.0591], ["Se", 0.0163, 0.6625, 0.9946], ["Se", 0.0136, 0.6571, 0.1268], ["Mo", 0.1829, 0.1606, 0.0601], ["Se", 0.8504, 0.8267, 0.9943], ["Se", 0.8484, 0.8284, 0.1263], ["Mo", 0.3497, 0.4934, 0.061], ["Se", 0.0171, 0.1593, 0.9926], ["Se", 0.0161, 0.1612, 0.1259], ["Mo", 0.516, 0.8268, 0.0599], ["Se", 0.1856, 0.495, 0.9943], ["Se", 0.1806, 0.4919, 0.1271], ["Mo", 0.5161, 0.3288, 0.0584], ["Se", 0.1808, 0.9925, 0.994], ["Se", 0.1856, 0.9953, 0.1273], ["Mo", 0.6824, 0.6602, 0.0602], ["Se", 0.3479, 0.328, 0.9933], ["Se", 0.35, 0.3258, 0.1266], ["Mo", 0.8494, 0.9941, 0.0596], ["Se", 0.5156, 0.6592, 0.9939], ["Se", 0.5166, 0.6613, 0.1272], ["Mo", 0.6843, 0.1592, 0.0563], ["Se", 0.3478, 0.8246, 0.9933], ["Se", 0.3498, 0.8276, 0.1266], ["Mo", 0.848, 0.4929, 0.0589], ["Se", 0.5139, 0.1597, 0.9914], ["Se", 0.5208, 0.1622, 0.1216], ["Mo", 0.0156, 0.827, 0.0614], ["Se", 0.6827, 0.4959, 0.9922], ["Se", 0.682, 0.4924, 0.126], ["Mo", 0.0169, 0.3263, 0.0586], ["Se", 0.6821, 0.9897, 0.9917], ["Se", 0.683, 0.9959, 0.1252], ["O", 0.7365, 0.6442, 0.3592], ["O", 0.1412, 0.6155, 0.8988], ["Ho", 0.9153, 0.4173, 0.5244], ["O", 0.1291, 0.0586, 0.5896], ["Ho", 0.1802, 0.0858, 0.7777], ["O", 0.9396, 0.6096, 0.8265], ["Ho", 0.3319, 0.6462, 0.7497], ["Al", 0.8811, 0.9993, 0.3894], ["O", 0.3949, 0.789, 0.4569], ["O", 0.6728, 0.4325, 0.8431], ["Al", 0.4989, 0.3072, 0.3478], ["O", 0.9093, 0.1133, 0.4435], ["O", 0.2008, 0.8804, 0.8661], ["Ho", 0.6452, 0.2524, 0.7079], ["Al", 0.7729, 0.8189, 0.5432], ["O", 0.7803, 0.5983, 0.4555], ["O", 0.5378, 0.6518, 0.4389], ["O", 0.2144, 0.7363, 0.7928], ["O", 0.3764, 0.1627, 0.5548], ["O", 0.1934, 0.2441, 0.2826], ["O", 0.9788, 0.92, 0.385], ["O", 0.9907, 0.2832, 0.6738], ["O", 0.2882, 0.9772, 0.7395], ["O", 0.4867, 0.8722, 0.7518], ["O", 0.7609, 0.7019, 0.2483], ["Ho", 0.8298, 0.5993, 0.6134], ["Al", 0.5616, 0.1395, 0.431], ["O", 0.6326, 0.0583, 0.5754], ["Ho", 0.0949, 0.7574, 0.7226], ["Al", 0.2376, 0.4445, 0.5623], ["O", 0.7741, 0.7101, 0.8783], ["O", 0.0107, 0.8822, 0.7685], ["O", 0.9222, 0.8082, 0.5674], ["O", 0.816, 0.8345, 0.4743], ["O", 0.4429, 0.6493, 0.3062], ["O", 0.6052, 0.8322, 0.5304], ["O", 0.3197, 0.4122, 0.6165], ["Ho", 0.3945, 0.9423, 0.6711], ["O", 0.6678, 0.6382, 0.5569], ["O", 0.0012, 0.3689, 0.8535], ["Ho", 0.5838, 0.5763, 0.2983], ["Al", 0.5509, 0.886, 0.5875], ["Ho", 0.3921, 0.9707, 0.8077], ["O", 0.2566, 0.721, 0.685], ["Ho", 0.3641, 0.4206, 0.4531], ["O", 0.7914, 0.3205, 0.6337], ["Ho", 0.3147, 0.2209, 0.6329], ["O", 0.2089, 0.4408, 0.3603], ["Ho", 0.0273, 0.1233, 0.517], ["O", 0.5118, 0.3909, 0.4837], ["Ho", 0.5148, 0.8407, 0.3669], ["O", 0.6625, 0.212, 0.4883], ["Al", 0.4743, 0.7133, 0.4892], ["O", 0.9089, 0.7953, 0.6716], ["O", 0.7738, 0.9123, 0.733], ["O", 0.5884, 0.8222, 0.6454], ["O", 0.4556, 0.1226, 0.2432], ["O", 0.4743, 0.1682, 0.6518], ["O", 0.0993, 0.2248, 0.7906], ["O", 0.94, 0.1246, 0.3395], ["Al", 0.854, 0.8197, 0.7359], ["O", 0.6184, 0.0273, 0.4159], ["Al", 0.2588, 0.3169, 0.3453], ["Ho", 0.8188, 0.4877, 0.3822], ["O", 0.6493, 0.0641, 0.6866], ["Al", 0.5315, 0.2912, 0.8122], ["Ho", 0.8237, 0.1352, 0.6229], ["O", 0.1653, 0.9027, 0.3169], ["O", 0.2188, 0.8655, 0.5252], ["O", 0.9888, 0.5793, 0.6618], ["Al", 0.1058, 0.2803, 0.7205], ["O", 0.1227, 0.0095, 0.4847], ["Al", 0.3003, 0.8682, 0.4638], ["O", 0.9802, 0.6494, 0.3386], ["Al", 0.0104, 0.1458, 0.2744], ["Al", 0.0279, 0.9001, 0.6219], ["Ho", 0.9968, 0.3079, 0.3913], ["O", 0.7181, 0.8602, 0.3791], ["O", 0.1541, 0.443, 0.7461], ["O", 0.8769, 0.3474, 0.3305], ["Ho", 0.1998, 0.0367, 0.3997], ["Ho", 0.8323, 0.3708, 0.8241], ["O", 0.8527, 0.3832, 0.7398], ["Ho", 0.2403, 0.0761, 0.2623], ["Ho", 0.1708, 0.6963, 0.5961], ["O", 0.5678, 1.0, 0.3032], ["Ho", 0.5838, 0.2234, 0.5675], ["O", 0.2011, 0.2324, 0.4073], ["O", 0.3866, 0.8417, 0.5932], ["O", 0.3832, 0.5779, 0.5316], ["O", 0.2941, 0.5182, 0.8339], ["O", 0.3855, 0.0384, 0.441], ["O", 0.1614, 0.8721, 0.6406], ["Ho", 0.9871, 0.772, 0.4852], ["O", 0.9013, 0.2238, 0.5414], ["O", 0.0138, 0.9959, 0.2577], ["Ho", 0.7255, 0.0576, 0.4933], ["O", 0.6084, 0.2648, 0.381], ["O", 0.7259, 0.4369, 0.5519], ["O", 0.6379, 0.52, 0.6594], ["Al", 0.1319, 0.3835, 0.8151], ["O", 0.1343, 0.5242, 0.2687], ["O", 0.3687, 0.16, 0.827], ["Al", 0.2289, 0.0227, 0.5382], ["O", 0.9452, 0.2361, 0.2429], ["Ho", 0.9306, 0.8073, 0.3093], ["Al", 0.715, 0.7217, 0.4194], ["O", 0.6078, 0.1886, 0.7982], ["O", 0.1948, 0.3219, 0.513], ["O", 0.8329, 0.3965, 0.233], ["O", 0.1797, 0.1843, 0.6997], ["Al", 0.6627, 0.5138, 0.5083], ["O", 0.9854, 0.6274, 0.5455], ["O", 0.8408, 0.9847, 0.5697], ["O", 0.3444, 0.1664, 0.3367], ["Al", 0.1505, 0.7601, 0.3523], ["Al", 0.9377, 0.4089, 0.6782], ["O", 0.2833, 0.73, 0.3459], ["O", 0.7442, 0.6484, 0.7634], ["O", 0.1546, 0.8075, 0.4218], ["O", 0.4829, 0.5904, 0.7159], ["O", 0.9379, 0.4336, 0.4381], ["Al", 0.9724, 0.3917, 0.2657], ["Ho", 0.5135, 0.5993, 0.6247], ["O", 0.6165, 0.3925, 0.2967], ["O", 0.4368, 0.4177, 0.361], ["Al", 0.2656, 0.5827, 0.3142], ["Al", 0.7821, 0.6083, 0.8296], ["Al", 0.1106, 0.7022, 0.8494], ["O", 0.1174, 0.4912, 0.5723], ["Al", 0.594, 0.5289, 0.7273], ["Al", 0.631, 0.91, 0.7115], ["O", 0.5362, 0.3629, 0.7488], ["Ho", 0.6718, 0.2259, 0.2879], ["H", 0.4729, 0.1201, 0.2053], ["H", 0.4972, 0.9699, 0.2765], ["H", 0.822, 0.4741, 0.2359], ["H", 0.775, 0.7436, 0.2134], ["H", 0.7929, 0.7995, 0.8701], ["H", 0.0878, 0.5185, 0.892], ["H", 0.1924, 0.9188, 0.8994], ["H", 0.2971, 0.5597, 0.868]]}, "structure_after_r2scan": {"lattice_angstrom": [[11.46, 0.0, 0.0], [-5.73, 9.924, 0.0], [0.0, 0.0, 24.892]], "sites_fractional": [["Mo", 0.2731, 0.7333, 0.0603], ["Se", 0.9401, 0.3999, 0.9933], ["Se", 0.9437, 0.4004, 0.1263], ["Mo", 0.4395, 0.0658, 0.0606], ["Se", 0.1061, 0.7345, 0.9944], ["Se", 0.1063, 0.7323, 0.1278], ["Mo", 0.2733, 0.234, 0.0604], ["Se", 0.9397, 0.8993, 0.9936], ["Se", 0.9377, 0.8989, 0.1275], ["Mo", 0.4402, 0.5667, 0.0604], ["Se", 0.107, 0.2326, 0.9932], ["Se", 0.1069, 0.2341, 0.1272], ["Mo", 0.6071, 0.9007, 0.0602], ["Se", 0.2752, 0.5679, 0.9933], ["Se", 0.2733, 0.5663, 0.1272], ["Mo", 0.6067, 0.3999, 0.0602], ["Se", 0.272, 0.0656, 0.9943], ["Se", 0.2709, 0.0663, 0.1274], ["Mo", 0.7732, 0.7325, 0.0601], ["Se", 0.4401, 0.4002, 0.9934], ["Se", 0.4406, 0.4005, 0.1274], ["Mo", 0.9401, 0.0665, 0.0606], ["Se", 0.6069, 0.7334, 0.9934], ["Se", 0.6066, 0.7338, 0.1269], ["Mo", 0.7751, 0.2333, 0.0604], ["Se", 0.4398, 0.9, 0.9934], ["Se", 0.4401, 0.8993, 0.1272], ["Mo", 0.9405, 0.5663, 0.0603], ["Se", 0.6069, 0.2326, 0.9936], ["Se", 0.6085, 0.2337, 0.1261], ["Mo", 0.1046, 0.899, 0.0613], ["Se", 0.7736, 0.566, 0.9933], ["Se", 0.7735, 0.5658, 0.127], ["Mo", 0.1083, 0.4004, 0.0595], ["Se", 0.7743, 0.0667, 0.9934], ["Se", 0.7739, 0.0668, 0.1277], ["O", 0.7173, 0.6296, 0.3609], ["O", 0.1145, 0.5925, 0.899], ["Ho", 0.8876, 0.3978, 0.5243], ["O", 0.1072, 0.0408, 0.5893], ["Ho", 0.1573, 0.0657, 0.7748], ["O", 0.914, 0.586, 0.826], ["Ho", 0.3068, 0.6276, 0.7477], ["Al", 0.8598, 0.9844, 0.3885], ["O", 0.3705, 0.7704, 0.4565], ["O", 0.6468, 0.4114, 0.8418], ["Al", 0.4777, 0.2924, 0.352], ["O", 0.8856, 0.0966, 0.4431], ["O", 0.1789, 0.8578, 0.8644], ["Ho", 0.6198, 0.2304, 0.7067], ["Al", 0.7494, 0.8002, 0.5427], ["O", 0.762, 0.578, 0.4564], ["O", 0.5151, 0.6343, 0.4384], ["O", 0.1886, 0.7137, 0.7912], ["O", 0.355, 0.1452, 0.5546], ["O", 0.1813, 0.226, 0.2855], ["O", 0.9582, 0.9059, 0.3845], ["O", 0.9647, 0.2618, 0.6722], ["O", 0.2619, 0.9544, 0.7382], ["O", 0.4593, 0.8532, 0.7495], ["O", 0.737, 0.6995, 0.2523], ["Ho", 0.8078, 0.5835, 0.6123], ["Al", 0.5389, 0.1226, 0.4329], ["O", 0.6073, 0.0378, 0.5749], ["Ho", 0.0718, 0.7389, 0.7212], ["Al", 0.2133, 0.4253, 0.5623], ["O", 0.7549, 0.692, 0.8783], ["O", 0.9879, 0.8632, 0.768], ["O", 0.8995, 0.7907, 0.5676], ["O", 0.7945, 0.8152, 0.4742], ["O", 0.4184, 0.6287, 0.3082], ["O", 0.5817, 0.8132, 0.5295], ["O", 0.2987, 0.3956, 0.6163], ["Ho", 0.3693, 0.9214, 0.6701], ["O", 0.6452, 0.6194, 0.5564], ["O", 0.9764, 0.3505, 0.8489], ["Ho", 0.5635, 0.5618, 0.3018], ["Al", 0.5258, 0.8653, 0.5867], ["Ho", 0.3661, 0.9505, 0.8062], ["O", 0.2304, 0.7009, 0.684], ["Ho", 0.3411, 0.4025, 0.4553], ["O", 0.7647, 0.2976, 0.6325], ["Ho", 0.293, 0.2035, 0.6312], ["O", 0.1805, 0.4227, 0.3614], ["Ho", 0.0023, 0.1038, 0.5164], ["O", 0.4909, 0.3726, 0.4821], ["Ho", 0.491, 0.8237, 0.3681], ["O", 0.6419, 0.1944, 0.4898], ["Al", 0.4498, 0.6943, 0.4887], ["O", 0.8867, 0.7763, 0.6715], ["O", 0.7483, 0.8909, 0.7326], ["O", 0.5649, 0.8029, 0.6446], ["O", 0.4418, 0.1146, 0.2407], ["O", 0.4486, 0.1464, 0.6513], ["O", 0.0806, 0.2072, 0.7879], ["O", 0.9241, 0.1112, 0.3392], ["Al", 0.8304, 0.7999, 0.7358], ["O", 0.5933, 0.0085, 0.4174], ["Al", 0.2359, 0.3046, 0.3477], ["Ho", 0.7951, 0.4719, 0.3827], ["O", 0.6248, 0.0446, 0.6855], ["Al", 0.506, 0.2703, 0.8103], ["Ho", 0.798, 0.1154, 0.6216], ["O", 0.145, 0.8856, 0.3188], ["O", 0.193, 0.8465, 0.526], ["O", 0.9636, 0.5599, 0.6606], ["Al", 0.0832, 0.2599, 0.7175], ["O", 0.0984, 0.9909, 0.4845], ["Al", 0.2767, 0.8504, 0.4649], ["O", 0.9577, 0.6327, 0.3396], ["Al", 0.9986, 0.1289, 0.2748], ["Al", 0.0062, 0.8826, 0.6221], ["Ho", 0.9692, 0.2906, 0.3911], ["O", 0.6957, 0.8451, 0.3788], ["O", 0.1327, 0.4236, 0.7424], ["O", 0.8517, 0.3262, 0.3299], ["Ho", 0.1784, 0.0196, 0.4006], ["Ho", 0.8062, 0.3509, 0.821], ["O", 0.8267, 0.363, 0.7378], ["Ho", 0.2281, 0.0598, 0.2661], ["Ho", 0.145, 0.6762, 0.596], ["O", 0.5426, 0.983, 0.3056], ["Ho", 0.5616, 0.2039, 0.5686], ["O", 0.1835, 0.2154, 0.4086], ["O", 0.3611, 0.8187, 0.5926], ["O", 0.3576, 0.5556, 0.5294], ["O", 0.2698, 0.5022, 0.8312], ["O", 0.3623, 0.0219, 0.4436], ["O", 0.138, 0.8521, 0.6406], ["Ho", 0.9645, 0.7539, 0.4858], ["O", 0.8778, 0.2059, 0.5412], ["O", 0.0027, 0.9798, 0.2588], ["Ho", 0.7036, 0.0402, 0.4939], ["O", 0.5903, 0.2508, 0.3836], ["O", 0.7015, 0.4173, 0.5527], ["O", 0.615, 0.5029, 0.6583], ["Al", 0.1088, 0.365, 0.8118], ["O", 0.1076, 0.5056, 0.2697], ["O", 0.3431, 0.1366, 0.8244], ["Al", 0.2064, 0.0061, 0.5375], ["O", 0.9397, 0.2207, 0.2409], ["Ho", 0.9126, 0.7922, 0.3105], ["Al", 0.6923, 0.7076, 0.4195], ["O", 0.582, 0.1682, 0.7951], ["O", 0.1725, 0.2995, 0.5147], ["O", 0.8001, 0.3575, 0.2317], ["O", 0.1541, 0.1602, 0.6969], ["Al", 0.6411, 0.4944, 0.508], ["O", 0.9603, 0.6085, 0.5455], ["O", 0.8164, 0.9669, 0.5684], ["O", 0.3335, 0.1428, 0.3395], ["Al", 0.1278, 0.7419, 0.3538], ["Al", 0.9124, 0.3889, 0.6762], ["O", 0.2612, 0.7132, 0.3467], ["O", 0.7205, 0.6286, 0.7631], ["O", 0.1311, 0.7905, 0.4228], ["O", 0.46, 0.5729, 0.715], ["O", 0.9105, 0.4139, 0.4382], ["Al", 0.948, 0.367, 0.265], ["Ho", 0.4918, 0.5812, 0.6249], ["O", 0.597, 0.3796, 0.3009], ["O", 0.4136, 0.4013, 0.3628], ["Al", 0.241, 0.5655, 0.3148], ["Al", 0.7579, 0.5873, 0.8293], ["Al", 0.0858, 0.6788, 0.8483], ["O", 0.0927, 0.4719, 0.5719], ["Al", 0.5705, 0.5097, 0.7264], ["Al", 0.6065, 0.8907, 0.7107], ["O", 0.5113, 0.3427, 0.747], ["Ho", 0.6416, 0.2093, 0.2915], ["H", 0.4611, 0.1175, 0.2028], ["H", 0.4784, 0.9474, 0.2764], ["H", 0.7908, 0.4363, 0.2284], ["H", 0.7471, 0.7512, 0.2204], ["H", 0.7744, 0.7815, 0.8699], ["H", 0.062, 0.4958, 0.8914], ["H", 0.1696, 0.8994, 0.8965], ["H", 0.2705, 0.5433, 0.8651]]}, "definitions": "The barrier for holes is the channel's valence edge less the insulator's, and that for electrons is the insulator's conduction edge less the channel's. By our own rule, the glass's valence edge passes over one filled level for every 20 anions, which in oxides usually puts it 0.2 to 0.7 eV under the highest, and with nitrogen can put it further. Its conduction edge passes over up to as many empty levels that are spread over fewer than ten atoms.", "run_times": ["r²SCAN and HSE06 on the channel in our DFT code, 2 runs (3 to 12 atoms): 10 to 58 s each on 16 vCPUs (AMD EPYC).", "melt, quench and vibrations of the glass with PET-MAD, 6 runs (110 atoms): 1,949 to 2,790 s each on 4 vCPUs (AMD EPYC).", "r²SCAN relaxation of the glass in our DFT code, 6 runs (110 atoms): 90 to 721 s each on 16 vCPUs (AMD EPYC, Intel Xeon).", "levels of the glass in our DFT code, once with HSE06 and twice with dielectric-dependent PBE0, 6 runs (110 atoms): 188 to 344 s each on 16 vCPUs (AMD EPYC).", "melt and quench of the film with PET-MAD, 16 runs (142 atoms): 1,710 to 2,737 s each on 4 vCPUs (AMD EPYC).", "relaxation of the sheet on the film with PET-MAD and D3, 16 runs (178 atoms): 414 to 959 s each on 4 vCPUs (AMD EPYC).", "r²SCAN+rVV10 relaxation of the stack in our DFT code, 16 runs (178 atoms): 90 to 227 s each on 16 vCPUs (AMD EPYC, Intel Xeon)."]}